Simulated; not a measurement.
{"material": "amorphous Zr₀.₇Mg₀.₃O₁.₇ on monolayer WS₂", "family": "amorphous insulators on monolayer channels", "design": {"channel": "WS2", "host": "Zr", "guest": "Mg", "share": 0.3, "nitrogen": 0}, "what": "one periodic stack of amorphous Zr₀.₇Mg₀.₃O₁.₇ and monolayer WS₂, with two interfaces", "formula": "Mg13W12Zr30H8O77S24", "method": "A stack is periodic, with one perfect trigonal prismatic sheet of 12 formula units between the two faces of a film of the insulator. The film was melted and quenched alone by the learned potential PET-MAD, with every mass set to 25 u, and four hydrogens on each face, which extra anions balance (two H₂O in an oxide). Restraints kept it within 21 Å, the anions apart, and each hydrogen on an anion near its face. That potential, with D3's dispersion, laid the sheet on the film and set the stack's height. Then r²SCAN+rVV10 relaxed its atoms for up to about eight steps at Γ, and r²SCAN at one other k-point lined up the sheet and the film's middle by the potentials at their atoms. The insulator's edges are medians over 6 cells of the glass alone, which PET-MAD quenched and r²SCAN relaxed. They are from PBE0 with 1/ε∞ of exact exchange, in one snapshot of PET-MAD's zero-point and 300 K vibrations. The sheet is cut from the 2H crystal, as r²SCAN+rVV10 relaxes that. Its edges are the free sheet's in HSE06, each moved as spin–orbit coupling moves r²SCAN's. The code is our DFT code, but for the crystal, the spin–orbit shifts and the glass's ε∞, which are VASP's.", "check_against_measurements": {"summary": "This method failed its check, against 20 barriers for holes by photoemission on MoS₂ and WS₂ of one or more layers. A change of insulator was 1.31 eV off (root mean square), where 0.5 was allowed and predicting no change gives 1.28. The values were 1.0 eV off, and the worst, one each of TiO₂ and ZnO, 2.5 eV. Three changes of channel on silica were 0.95 eV off, against 0.57. Six conduction edges by internal photoemission were from 0.4 eV too low to 1.4 eV too high. These figures are from before hydrogen was tethered to the anions in the melt. The channel's gap, which the barrier for electrons subtracts, is unchecked, as are the density, the permittivity and the bonds.", "properties": {}}, "caveats": ["The barriers rest on the dipoles of the film's faces, which the potential and the assumed amount of hydrogen set, and the standard errors leave that out. The potential feels no long-range field, and nothing keeps a film unpolarised. So a stack's barriers are for the film's middle, between faces whose own can differ by 2 eV. An insulator that is grown on a sheet may meet it quite differently, and its screening of the sheet's gap isn't included.", "A stack has a gap if r²SCAN gives it over 0.3 eV at its one k-point. The others are averaged in, and the mean is unsound if they are the majority.", "By our own rule, a cell is partly crystallised if its cations' strongest Bragg peak is over half a perfect crystal's. Glassy ones have 0.15 to 0.4 of it, and some lie between.", "The hybrid's gaps of these glasses can miss those of real films by about 2 eV either way. Silica's is 9.9 eV against a measured 8.9 (Afanas'ev and Stesmans, 2000).", "The quick quench leaves defects in some films, such as molecules of water, or silicon with under four anions."], "against_photoemission": "This very pair wasn't compared. In the check's ZrO₂ on monolayer WS₂, the barrier for holes is 0.57 eV below one group's measured value. This design may miss by another amount.", "this_stack": {"electron_barrier_ev": 2.569, "hole_barrier_ev": 1.059, "r2scan_gap_at_one_k_point_ev": 2.048}, "mean_of_all_stacks": {"electron_barrier_ev": 2.061, "hole_barrier_ev": 1.567, "percent_with_a_gap": 100.0}, "partly_crystallised": false, "strongest_bragg_peak_of_the_cations": 0.296, "closest_pair_across_without_hydrogen": {"atoms": "S–O", "angstrom": 3.06}, "hydrogens_on_no_anion": 0, "oxygens_with_two_or_more_hydrogens": 1, "quench_ps": 14.7, "structure_from_learned_potential": {"lattice_angstrom": [[10.97, 0.0, 0.0], [-5.485, 9.5, 0.0], [0.0, 0.0, 24.909]], "sites_fractional": [["W", 0.16, 0.6563, 0.0621], ["S", 0.8267, 0.3229, 0.9996], ["S", 0.8268, 0.3234, 0.1253], ["W", 0.327, 0.9904, 0.0618], ["S", 0.9935, 0.6557, 0.9991], ["S", 0.994, 0.6571, 0.1247], ["W", 0.1602, 0.1565, 0.0619], ["S", 0.8265, 0.8217, 0.0003], ["S", 0.8288, 0.8238, 0.1226], ["W", 0.3265, 0.4894, 0.0619], ["S", 0.9938, 0.1574, 0.9992], ["S", 0.9933, 0.1561, 0.1247], ["W", 0.4935, 0.8232, 0.0619], ["S", 0.1599, 0.4896, 0.9994], ["S", 0.1605, 0.4901, 0.125], ["W", 0.4937, 0.3232, 0.0622], ["S", 0.1609, 0.9906, 0.9988], ["S", 0.1607, 0.9905, 0.1245], ["W", 0.6585, 0.6546, 0.062], ["S", 0.3273, 0.3233, 0.9993], ["S", 0.3267, 0.3233, 0.1247], ["W", 0.8273, 0.9914, 0.0618], ["S", 0.4937, 0.6567, 0.9992], ["S", 0.4929, 0.6564, 0.1243], ["W", 0.6602, 0.1569, 0.0624], ["S", 0.3272, 0.8233, 0.9993], ["S", 0.327, 0.8237, 0.1245], ["W", 0.8268, 0.4897, 0.0623], ["S", 0.4942, 0.157, 0.9993], ["S", 0.4931, 0.1566, 0.125], ["W", 0.9964, 0.8234, 0.0616], ["S", 0.6603, 0.4896, 0.9994], ["S", 0.6602, 0.4906, 0.125], ["W", 0.9933, 0.3231, 0.0624], ["S", 0.66, 0.99, 0.9993], ["S", 0.6602, 0.9895, 0.1247], ["Mg", 0.7025, 0.8581, 0.837], ["Zr", 0.5489, 0.0426, 0.7979], ["Mg", 0.3392, 0.1023, 0.4353], ["O", 0.0045, 0.0379, 0.2917], ["Zr", 0.0233, 0.6887, 0.6527], ["Mg", 0.647, 0.7514, 0.5021], ["O", 0.5092, 0.0723, 0.4098], ["O", 0.6697, 0.824, 0.332], ["O", 0.858, 0.4056, 0.4701], ["O", 0.394, 0.3949, 0.8079], ["O", 0.0286, 0.6939, 0.4717], ["O", 0.6098, 0.1217, 0.5842], ["O", 0.6343, 0.3614, 0.5264], ["O", 0.0011, 0.2486, 0.7679], ["O", 0.3027, 0.7838, 0.5084], ["O", 0.7157, 0.098, 0.4923], ["Zr", 0.2181, 0.8942, 0.5498], ["O", 0.7095, 0.6959, 0.8055], ["O", 0.0271, 0.8557, 0.8182], ["Zr", 0.8621, 0.8561, 0.3212], ["O", 0.4789, 0.6248, 0.618], ["Zr", 0.0376, 0.5336, 0.5158], ["O", 0.0733, 0.8559, 0.7139], ["Zr", 0.6229, 0.157, 0.3411], ["Zr", 0.4249, 0.3611, 0.3637], ["O", 0.5539, 0.8507, 0.5398], ["O", 0.5701, 0.2253, 0.6646], ["O", 0.4698, 0.2206, 0.3206], ["Zr", 0.2155, 0.2973, 0.7541], ["O", 0.3965, 0.8004, 0.6388], ["O", 0.9234, 0.2979, 0.6752], ["O", 0.6551, 0.2486, 0.8299], ["O", 0.021, 0.2485, 0.4332], ["O", 0.4383, 0.5942, 0.5011], ["Mg", 0.7188, 0.0243, 0.5685], ["O", 0.1431, 0.6239, 0.6926], ["Mg", 0.7462, 0.2677, 0.5284], ["O", 0.5277, 0.7212, 0.7232], ["Zr", 0.8345, 0.0604, 0.4397], ["Zr", 0.5395, 0.5519, 0.7615], ["O", 0.1212, 0.6808, 0.5814], ["Mg", 0.2557, 0.4886, 0.31], ["Zr", 0.4892, 0.7188, 0.3773], ["Mg", 0.9363, 0.9308, 0.5615], ["O", 0.4857, 0.3126, 0.4354], ["Zr", 0.4938, 0.9392, 0.472], ["O", 0.3341, 0.0129, 0.618], ["O", 0.7491, 0.6373, 0.4804], ["O", 0.6789, 0.0859, 0.7333], ["O", 0.9037, 0.733, 0.374], ["O", 0.1661, 0.1267, 0.8021], ["Zr", 0.6949, 0.4349, 0.6795], ["O", 0.1257, 0.5313, 0.438], ["O", 0.9426, 0.9826, 0.3926], ["Zr", 0.1744, 0.0692, 0.6507], ["O", 0.9352, 0.1084, 0.58], ["O", 0.5587, 0.9032, 0.8379], ["O", 0.364, 0.7902, 0.4053], ["Zr", 0.9631, 0.8401, 0.4486], ["O", 0.2934, 0.1469, 0.7166], ["O", 0.6891, 0.9738, 0.6469], ["Zr", 0.0347, 0.3082, 0.6062], ["O", 0.2426, 0.1965, 0.3971], ["O", 0.2265, 0.4702, 0.6296], ["O", 0.1729, 0.9122, 0.4122], ["O", 0.0584, 0.8808, 0.6097], ["Zr", 0.6874, 0.4444, 0.4469], ["O", 0.0668, 0.3576, 0.3328], ["Zr", 0.0115, 0.4436, 0.7409], ["O", 0.2162, 0.4942, 0.756], ["O", 0.9178, 0.3725, 0.5689], ["O", 0.6892, 0.8006, 0.2276], ["O", 0.0905, 0.1882, 0.6792], ["O", 0.85, 0.9593, 0.8896], ["O", 0.2919, 0.222, 0.5975], ["O", 0.7565, 0.3737, 0.3796], ["Zr", 0.3656, 0.6655, 0.5603], ["O", 0.7982, 0.1568, 0.3742], ["Zr", 0.8156, 0.5468, 0.3249], ["O", 0.637, 0.5181, 0.3665], ["O", 0.5639, 0.4263, 0.6152], ["O", 0.389, 0.0813, 0.8248], ["Zr", 0.093, 0.1861, 0.3487], ["O", 0.3981, 0.6832, 0.303], ["Zr", 0.488, 0.2181, 0.5841], ["O", 0.8176, 0.6852, 0.2724], ["Zr", 0.3308, 0.6201, 0.688], ["O", 0.3813, 0.4423, 0.7035], ["O", 0.0936, 0.951, 0.5115], ["O", 0.6202, 0.8639, 0.4347], ["Mg", 0.3825, 0.4171, 0.626], ["O", 0.606, 0.4106, 0.7527], ["O", 0.1738, 0.4647, 0.5325], ["Mg", 0.2561, 0.4575, 0.4612], ["O", 0.892, 0.5381, 0.7152], ["Zr", 0.5203, 0.0102, 0.6638], ["Zr", 0.8677, 0.0968, 0.7128], ["O", 0.7132, 0.6448, 0.6984], ["Zr", 0.664, 0.7752, 0.6497], ["O", 0.2792, 0.3244, 0.3051], ["O", 0.9422, 0.4601, 0.8148], ["O", 0.8569, 0.9652, 0.7805], ["O", 0.3921, 0.0577, 0.5105], ["O", 0.0151, 0.5773, 0.3505], ["O", 0.7461, 0.7602, 0.5793], ["Mg", 0.5623, 0.846, 0.2703], ["O", 0.8477, 0.9175, 0.4899], ["Mg", 0.7107, 0.5614, 0.5629], ["O", 0.5727, 0.019, 0.2873], ["Zr", 0.2355, 0.9937, 0.7709], ["O", 0.3946, 0.9571, 0.7353], ["O", 0.7551, 0.3584, 0.2804], ["Mg", 0.5002, 0.2895, 0.815], ["O", 0.8419, 0.5632, 0.6167], ["Zr", 0.9509, 0.3763, 0.3925], ["Mg", 0.9976, 0.0259, 0.8398], ["Zr", 0.1539, 0.7235, 0.4048], ["O", 0.3643, 0.5086, 0.3898], ["Zr", 0.8709, 0.7991, 0.7487], ["O", 0.8694, 0.9145, 0.6842], ["H", 0.7206, 0.7323, 0.2397], ["H", 0.7351, 0.8355, 0.1932], ["H", 0.4191, 0.1847, 0.2876], ["H", 0.7576, 0.3449, 0.2423], ["H", 0.002, 0.7736, 0.8398], ["H", 0.7528, 0.3213, 0.8239], ["H", 0.8462, 0.9451, 0.9275], ["H", 0.9767, 0.4285, 0.8441]]}, "structure_after_r2scan": {"lattice_angstrom": [[10.97, 0.0, 0.0], [-5.485, 9.5, 0.0], [0.0, 0.0, 24.909]], "sites_fractional": [["W", 0.1754, 0.6406, 0.0564], ["S", 0.8421, 0.3077, 0.9934], ["S", 0.8418, 0.3076, 0.1196], ["W", 0.3424, 0.9743, 0.0563], ["S", 0.0088, 0.6406, 0.9934], ["S", 0.009, 0.6404, 0.1196], ["W", 0.1755, 0.1405, 0.0565], ["S", 0.8421, 0.8054, 0.9942], ["S", 0.843, 0.8071, 0.119], ["W", 0.3417, 0.4736, 0.0561], ["S", 0.0097, 0.1418, 0.9938], ["S", 0.0087, 0.1406, 0.1196], ["W", 0.5081, 0.8067, 0.0563], ["S", 0.1748, 0.4738, 0.9933], ["S", 0.1756, 0.474, 0.1194], ["W", 0.5086, 0.3071, 0.0564], ["S", 0.1755, 0.974, 0.9933], ["S", 0.1761, 0.9743, 0.1196], ["W", 0.6745, 0.6397, 0.0567], ["S", 0.342, 0.3068, 0.9933], ["S", 0.342, 0.3074, 0.1194], ["W", 0.8422, 0.9741, 0.0564], ["S", 0.5088, 0.6405, 0.9931], ["S", 0.5071, 0.6395, 0.1192], ["W", 0.6752, 0.1414, 0.0564], ["S", 0.3419, 0.8072, 0.9932], ["S", 0.3421, 0.8074, 0.1194], ["W", 0.842, 0.4741, 0.0565], ["S", 0.5088, 0.1409, 0.9932], ["S", 0.5086, 0.1408, 0.1195], ["W", 0.0098, 0.8073, 0.0566], ["S", 0.6752, 0.4739, 0.9934], ["S", 0.675, 0.4735, 0.1197], ["W", 0.0085, 0.3075, 0.0566], ["S", 0.6743, 0.9743, 0.9937], ["S", 0.6749, 0.9743, 0.1191], ["Mg", 0.6972, 0.8596, 0.8361], ["Zr", 0.5475, 0.0492, 0.8001], ["Mg", 0.332, 0.1054, 0.4371], ["O", 0.9972, 0.043, 0.2926], ["Zr", 0.0231, 0.6937, 0.6542], ["Mg", 0.6407, 0.7545, 0.504], ["O", 0.5037, 0.0756, 0.4108], ["O", 0.668, 0.8311, 0.3332], ["O", 0.8516, 0.4111, 0.472], ["O", 0.3934, 0.4017, 0.8096], ["O", 0.0254, 0.7005, 0.4761], ["O", 0.6039, 0.1244, 0.5858], ["O", 0.6267, 0.3633, 0.5278], ["O", 0.9981, 0.2507, 0.7698], ["O", 0.2979, 0.7891, 0.5078], ["O", 0.7108, 0.1017, 0.4935], ["Zr", 0.2127, 0.8986, 0.5502], ["O", 0.7079, 0.6993, 0.8059], ["O", 0.0235, 0.8629, 0.8183], ["Zr", 0.8591, 0.8608, 0.3236], ["O", 0.4736, 0.6298, 0.6197], ["Zr", 0.031, 0.5364, 0.5187], ["O", 0.0738, 0.8648, 0.7144], ["Zr", 0.6182, 0.1625, 0.342], ["Zr", 0.4171, 0.3633, 0.3651], ["O", 0.5483, 0.8553, 0.5415], ["O", 0.5652, 0.2302, 0.6658], ["O", 0.4647, 0.2255, 0.3212], ["Zr", 0.2133, 0.3016, 0.7551], ["O", 0.3941, 0.8062, 0.6412], ["O", 0.9209, 0.3032, 0.6768], ["O", 0.6539, 0.2548, 0.8334], ["O", 0.0144, 0.2511, 0.4342], ["O", 0.4312, 0.5996, 0.503], ["Mg", 0.7133, 0.0279, 0.5703], ["O", 0.1415, 0.6299, 0.6953], ["Mg", 0.7401, 0.2708, 0.53], ["O", 0.5253, 0.7258, 0.7251], ["Zr", 0.8286, 0.0629, 0.441], ["Zr", 0.5378, 0.5552, 0.7623], ["O", 0.1249, 0.6853, 0.5834], ["Mg", 0.2501, 0.4934, 0.3132], ["Zr", 0.4865, 0.7205, 0.379], ["Mg", 0.9319, 0.9353, 0.5632], ["O", 0.4777, 0.3156, 0.4369], ["Zr", 0.4893, 0.9437, 0.473], ["O", 0.3285, 0.0149, 0.6198], ["O", 0.7436, 0.6403, 0.4822], ["O", 0.676, 0.0913, 0.7353], ["O", 0.8936, 0.7339, 0.3768], ["O", 0.1667, 0.1354, 0.805], ["Zr", 0.6929, 0.4397, 0.6803], ["O", 0.1191, 0.5338, 0.4412], ["O", 0.9396, 0.9872, 0.3942], ["Zr", 0.169, 0.0695, 0.6534], ["O", 0.9298, 0.1115, 0.5825], ["O", 0.5581, 0.9113, 0.8414], ["O", 0.3606, 0.7916, 0.4059], ["Zr", 0.9575, 0.8428, 0.4508], ["O", 0.2889, 0.1518, 0.719], ["O", 0.6861, 0.9785, 0.6489], ["Zr", 0.0325, 0.3126, 0.6073], ["O", 0.2354, 0.198, 0.3979], ["O", 0.2218, 0.4742, 0.6321], ["O", 0.1678, 0.9137, 0.4139], ["O", 0.0546, 0.8832, 0.6101], ["Zr", 0.6796, 0.4469, 0.4493], ["O", 0.0598, 0.3626, 0.3349], ["Zr", 0.0088, 0.4475, 0.7421], ["O", 0.2129, 0.4973, 0.7575], ["O", 0.9119, 0.374, 0.5707], ["O", 0.68, 0.8019, 0.2248], ["O", 0.0872, 0.1927, 0.6804], ["O", 0.8472, 0.9526, 0.8892], ["O", 0.2878, 0.225, 0.6004], ["O", 0.7491, 0.3781, 0.3816], ["Zr", 0.3597, 0.6728, 0.5625], ["O", 0.7919, 0.1615, 0.3758], ["Zr", 0.8092, 0.5515, 0.3273], ["O", 0.628, 0.522, 0.3673], ["O", 0.5615, 0.4319, 0.6167], ["O", 0.3874, 0.0876, 0.8273], ["Zr", 0.0855, 0.1905, 0.3503], ["O", 0.3975, 0.686, 0.3045], ["Zr", 0.4822, 0.2217, 0.5862], ["O", 0.8124, 0.6907, 0.274], ["Zr", 0.3279, 0.6243, 0.6899], ["O", 0.3794, 0.4468, 0.7049], ["O", 0.09, 0.9584, 0.5123], ["O", 0.6157, 0.8671, 0.4358], ["Mg", 0.3793, 0.4218, 0.6275], ["O", 0.6044, 0.4137, 0.7536], ["O", 0.1669, 0.4662, 0.5354], ["Mg", 0.2508, 0.4623, 0.4636], ["O", 0.8906, 0.5453, 0.7166], ["Zr", 0.516, 0.0151, 0.6658], ["Zr", 0.864, 0.1004, 0.713], ["O", 0.7106, 0.649, 0.699], ["Zr", 0.6593, 0.7791, 0.6512], ["O", 0.2718, 0.328, 0.3067], ["O", 0.9387, 0.4607, 0.8166], ["O", 0.8505, 0.9683, 0.7801], ["O", 0.3874, 0.0619, 0.5122], ["O", 0.0088, 0.5824, 0.3543], ["O", 0.7411, 0.7645, 0.5808], ["Mg", 0.56, 0.8515, 0.2726], ["O", 0.8423, 0.9208, 0.4914], ["Mg", 0.7083, 0.567, 0.5646], ["O", 0.5699, 0.0255, 0.2874], ["Zr", 0.2329, 0.9997, 0.7739], ["O", 0.3923, 0.964, 0.7382], ["O", 0.7529, 0.3609, 0.2833], ["Mg", 0.4995, 0.2962, 0.8168], ["O", 0.8427, 0.5685, 0.6171], ["Zr", 0.9439, 0.3803, 0.3948], ["Mg", 0.9913, 0.0401, 0.8378], ["Zr", 0.1518, 0.7269, 0.4084], ["O", 0.3565, 0.5108, 0.3916], ["Zr", 0.8689, 0.8033, 0.749], ["O", 0.8678, 0.9187, 0.6845], ["H", 0.7182, 0.7403, 0.2385], ["H", 0.7396, 0.8534, 0.195], ["H", 0.407, 0.1832, 0.29], ["H", 0.7565, 0.3451, 0.2455], ["H", 0.9977, 0.7866, 0.8433], ["H", 0.7514, 0.3276, 0.8264], ["H", 0.8325, 0.9734, 0.9249], ["H", 0.9748, 0.4283, 0.845]]}, "definitions": "The barrier for holes is the channel's valence edge less the insulator's, and that for electrons is the insulator's conduction edge less the channel's. By our own rule, the glass's valence edge passes over one filled level for every 20 anions, which in oxides usually puts it 0.2 to 0.7 eV under the highest, and with nitrogen can put it further. Its conduction edge passes over up to as many empty levels that are spread over fewer than ten atoms.", "run_times": ["r²SCAN and HSE06 on the channel in our DFT code, 2 runs (3 to 12 atoms): 22 to 28 s each on 16 vCPUs (AMD EPYC, Intel Xeon).", "melt, quench and vibrations of the glass with PET-MAD, 6 runs (108 atoms): 1,157 to 1,258 s each on 4 vCPUs (Intel Xeon).", "r²SCAN relaxation of the glass in our DFT code, 6 runs (108 atoms): 94 to 515 s each on 16 vCPUs (AMD EPYC, Intel Xeon).", "levels of the glass in our DFT code, once with HSE06 and twice with dielectric-dependent PBE0, 6 runs (108 atoms): 250 to 481 s each on 16 vCPUs (AMD EPYC).", "melt and quench of the film with PET-MAD, 16 runs (128 atoms): 1,158 to 2,817 s each on 4 vCPUs (AMD EPYC, Intel Xeon).", "relaxation of the sheet on the film with PET-MAD and D3, 16 runs (164 atoms): 491 to 962 s each on 4 vCPUs (AMD EPYC).", "r²SCAN+rVV10 relaxation of the stack in our DFT code, 16 runs (164 atoms): 63 to 122 s each on 16 vCPUs (AMD EPYC)."]}